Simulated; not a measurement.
{"formula": "Sr2Pd2Bi", "space_group": "Immm", "property": "electric field gradients and quadrupole couplings", "method": {"name": "r²SCAN+rVV10", "program": "our DFT code", "known_error": "In our tests on 74 crystals, 83 quadrupole couplings of various elements lay typically 10% from the measured ones, and within 25% four times in five, though small ones can be far off."}, "notes": ["The gradients are for atoms at rest. Vzz is the tensor's principal value of largest size. A coupling is the size of eQVzz/h, for the isotope's tabulated quadrupole moment Q (Stone, IAEA, INDC(NDS)-0833, 2021, and for Bi arXiv:2503.19488). The gradients are calculated with harder PAW data than usual, which can change the gradients at elements other than Bi by about a tenth.", "Spin–orbit coupling is left out, which can move the gradients at and beside Bi. In our tests it moved some heavy elements' by next to nothing, and Bi's in Bi₂Se₃ by over half.", "The gradient at Pd is what is left of large parts that cancel. In our repeats of gradients over 0.3 × 10²¹ V/m² that passed our other checks, our DFT code's and VASP's sizes differed by over a quarter at 3 of 36 sites of Pd and 12 of 55 of Pt."], "caution": "Some of these results are doubtful; see the notes after them.", "structure": {"cell": {"a": 4.678, "b": 6.075, "c": 9.053}, "sites": [["Sr", "4i", 0, 0, 0.2962], ["Pd", "4g", 0, 0.2768, 0], ["Bi", "2b", 0, 0.5, 0.5]], "relaxed_in": "r²SCAN+rVV10", "starting_structure": "a calculated one from the Alexandria database"}, "values": {"sites": {"Sr": {"Vzz_1e21_V_per_m2": 4.59, "asymmetry": 0.45, "isotope": "87Sr", "quadrupole_coupling_size_MHz": 33.9, "highest_NQR_line_MHz": 5.55}, "Pd": {"Vzz_1e21_V_per_m2": 13.4, "asymmetry": 0.32, "isotope": "105Pd", "quadrupole_coupling_size_MHz": 214, "highest_NQR_line_MHz": 62.9}, "Bi": {"Vzz_1e21_V_per_m2": -36.5, "asymmetry": 0.0, "Vzz_axis": "along c", "isotope": "209Bi", "quadrupole_coupling_size_MHz": 372, "highest_NQR_line_MHz": 62.0}}}, "ground_state": {"method": "r²SCAN+rVV10", "program": "our DFT code", "energy_above_hull_meV_per_atom": 58, "magnetic_order": "none"}, "notes_on_the_results": {"notes": ["By Löwdin's projections, Bi's p orbital along the axis of Vzz holds 1.33 electrons, and the two across it 1.15 each on average. These counts move charge from anions to cations, so they compare only between sites with like neighbours, and to about 0.03 electron. In our tests an imbalance of under 0.2 electron followed the gradient poorly.", "At Sr and Pd, a coarser mesh of k-points may change the gradient by up to a quarter, or by 0.04 × 10²¹ V/m² where it is small."]}, "run_times": {"this_property": ["Our DFT code, r²SCAN+rVV10 single point with electric field gradients, 2 runs (5 atoms, 800 eV cutoff): 18 s (1,600 k-points) and 37 s (3,200 k-points) on 16 vCPUs (AMD EPYC).", "Our DFT code, r²SCAN+rVV10 single point (5 atoms, 756 k-points): 22 s on 4 vCPUs (AMD EPYC).", "Together these used 16 vCPU-minutes."]}}